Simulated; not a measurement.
{"material": "amorphous Mg₁O₀.₆₁N₀.₂₆ on GaN", "family": "amorphous insulators on GaN and silicon carbide", "design": {"channel": "GaN", "host": "Mg", "guest": null, "share": 0.1, "nitrogen": 0.3}, "what": "one periodic stack of amorphous Mg₁O₀.₆₁N₀.₂₆ and GaN(0001), with two interfaces", "formula": "Ga120Mg78H18N142O54", "method": "Quenched from the melt with the learned potential PET-MAD, and partly relaxed in r²SCAN with the channel's inner planes held. The barriers use this stack's line-up, HSE06 edges for the channel, and dielectric-dependent PBE0 edges for the vibrating glass. The channel is two mirrored halves, whose backs are capped with hydrogen and face each other across a gap.", "check_against_measurements": {"summary": "Barriers for holes were compared with 18 photoemission values from three groups, mostly of simple oxides on GaN. A change of insulator within one group's values was 0.63 eV off, against 1.03 eV for predicting no change, but among the metal oxides alone it was hardly better than predicting no change. Barriers for electrons failed the same check (1.6 eV off, no better than no change), and oxynitrides, the interface's own dipole and the other properties are unchecked.", "properties": {"barrier for holes": {"bar": "missed, with an error in a change of 0.63 eV, where 0.5 was allowed and predicting no change gives 1.03", "least_change_taken_as_resolved": "0.65 eV"}}, "failed": {"barrier for electrons": "an error in a change of 1.63 eV, against a bar of 0.50 and 1.60 for predicting no change"}}, "known_limit": "Against 12 measured cases on GaN and SiC, ten of this method's conduction edges were within about 0.8 eV, as often high as low. MgO's was about 3 eV too low, and that of an oxide of Al and Ti 1.5 eV too high. So a change in the barrier for electrons between insulators was no better than predicting none.", "caveats": ["By our own rule, a cell is partly crystallised if its cations' strongest Bragg peak is over half a perfect crystal's. Glassy ones have 0.15 to 0.4 of it, and some lie between.", "The hybrid's gaps of these glasses can miss those of real films by about 2 eV either way. Silica's is 9.9 eV against a measured 8.9 (Afanas'ev and Stesmans, 2000), and MgO's barriers on GaN are 2.3 eV for holes and 0.1 for electrons, against a measured 1.2 and 2.8 (Supardan and colleagues, 2019)."], "why_null": "On GaN, this method put the conduction edge about 3 eV too low for MgO, and 1.5 eV too high for an oxide of Al and Ti, so it gives no barrier for electrons for insulators like those.", "against_photoemission": "This very pair wasn't compared. In the check's MgO on GaN, the insulator's conduction edge over the channel's valence edge is 2.91 eV below one group's measured value, and the barrier for holes is 1.12 eV above one group's measured value. Nitrogen moves the valence edge, and this design may miss by another amount.", "quench_ps": 13.8, "partly_crystallised": false, "strongest_bragg_peak_of_the_cations": 0.343, "barriers_ev": {"electrons": null, "holes": -0.056}, "r2scan_gap_at_one_k_point_ev": 1.572, "largest_force_left_ev_angstrom": 0.014, "structure_from_learned_potential": {"lattice_angstrom": [[9.567, 5.524, 0.0], [-9.567, 5.524, 0.0], [0.0, 0.0, 49.025]], "sites_fractional": [["Ga", 1.0, 0.5058, 0.5727], ["Ga", 0.1758, 0.8525, 0.5704], ["Ga", 0.0243, 0.0028, 0.5705], ["Ga", 0.1698, 0.3372, 0.5743], ["Ga", 0.3374, 0.6708, 0.5756], ["Ga", 0.3239, 0.1528, 0.571], ["Ga", 0.4962, 0.4953, 0.5745], ["Ga", 0.6721, 0.8345, 0.5654], ["Ga", 0.5106, 0.0066, 0.5719], ["Ga", 0.6654, 0.3303, 0.5766], ["Ga", 0.8359, 0.6659, 0.5725], ["Ga", 0.8432, 0.1723, 0.573], ["N", 0.1707, 0.6764, 0.5607], ["N", 0.3475, 0.003, 0.5566], ["N", 0.1707, 0.1771, 0.5576], ["N", 0.3349, 0.5029, 0.5604], ["N", 0.5058, 0.8362, 0.5592], ["N", 0.4949, 0.3276, 0.5611], ["N", 0.666, 0.663, 0.5601], ["N", 0.846, 0.0009, 0.5612], ["N", 0.6767, 0.1705, 0.5594], ["N", 0.83, 0.4985, 0.5596], ["N", 0.9986, 0.8285, 0.5574], ["N", 0.0067, 0.3404, 0.5599], ["Ga", 0.1672, 0.6677, 0.5202], ["Ga", 0.3353, 0.0005, 0.5179], ["Ga", 0.168, 0.1695, 0.5184], ["Ga", 0.3333, 0.5001, 0.5204], ["Ga", 0.498, 0.8334, 0.5189], ["Ga", 0.5001, 0.3325, 0.5205], ["Ga", 0.6662, 0.6636, 0.519], ["Ga", 0.8366, 0.0025, 0.5189], ["Ga", 0.6678, 0.1682, 0.5199], ["Ga", 0.8324, 0.4986, 0.52], ["Ga", 0.9993, 0.8317, 0.5182], ["Ga", 0.0018, 0.3349, 0.5199], ["N", 0.0, 0.5, 0.5063], ["N", 0.1667, 0.8333, 0.5063], ["N", 0.0, 0.0, 0.5063], ["N", 0.1667, 0.3333, 0.5063], ["N", 0.3333, 0.6667, 0.5063], ["N", 0.3333, 0.1667, 0.5063], ["N", 0.5, 0.5, 0.5063], ["N", 0.6667, 0.8333, 0.5063], ["N", 0.5, 0.0, 0.5063], ["N", 0.6667, 0.3333, 0.5063], ["N", 0.8333, 0.6667, 0.5063], ["N", 0.8333, 0.1667, 0.5063], ["Ga", 0.0, 0.5, 0.4664], ["Ga", 0.1667, 0.8333, 0.4664], ["Ga", 0.0, 0.0, 0.4664], ["Ga", 0.1667, 0.3333, 0.4664], ["Ga", 0.3333, 0.6667, 0.4664], ["Ga", 0.3333, 0.1667, 0.4664], ["Ga", 0.5, 0.5, 0.4664], ["Ga", 0.6667, 0.8333, 0.4664], ["Ga", 0.5, 0.0, 0.4664], ["Ga", 0.6667, 0.3333, 0.4664], ["Ga", 0.8333, 0.6667, 0.4664], ["Ga", 0.8333, 0.1667, 0.4664], ["N", 0.1667, 0.6667, 0.4533], ["N", 0.3333, 1.0, 0.4533], ["N", 0.1667, 0.1667, 0.4533], ["N", 0.3333, 0.5, 0.4533], ["N", 0.5, 0.8333, 0.4533], ["N", 0.5, 0.3333, 0.4533], ["N", 0.6667, 0.6667, 0.4533], ["N", 0.8333, 1.0, 0.4533], ["N", 0.6667, 0.1667, 0.4533], ["N", 0.8333, 0.5, 0.4533], ["N", 0.0, 0.8333, 0.4533], ["N", 1.0, 0.3333, 0.4533], ["Ga", 0.1667, 0.6667, 0.4134], ["Ga", 0.3333, 1.0, 0.4134], ["Ga", 0.1667, 0.1667, 0.4134], ["Ga", 0.3333, 0.5, 0.4134], ["Ga", 0.5, 0.8333, 0.4134], ["Ga", 0.5, 0.3333, 0.4134], ["Ga", 0.6667, 0.6667, 0.4134], ["Ga", 0.8333, 1.0, 0.4134], ["Ga", 0.6667, 0.1667, 0.4134], ["Ga", 0.8333, 0.5, 0.4134], ["Ga", 0.0, 0.8333, 0.4134], ["Ga", 1.0, 0.3333, 0.4134], ["N", 0.0, 0.5, 0.4003], ["N", 0.1667, 0.8333, 0.4003], ["N", 0.0, 0.0, 0.4003], ["N", 0.1667, 0.3333, 0.4003], ["N", 0.3333, 0.6667, 0.4003], ["N", 0.3333, 0.1667, 0.4003], ["N", 0.5, 0.5, 0.4003], ["N", 0.6667, 0.8333, 0.4003], ["N", 0.5, 0.0, 0.4003], ["N", 0.6667, 0.3333, 0.4003], ["N", 0.8333, 0.6667, 0.4003], ["N", 0.8333, 0.1667, 0.4003], ["Ga", 0.0, 0.5, 0.3604], ["Ga", 0.1667, 0.8333, 0.3604], ["Ga", 0.0, 0.0, 0.3604], ["Ga", 0.1667, 0.3333, 0.3604], ["Ga", 0.3333, 0.6667, 0.3604], ["Ga", 0.3333, 0.1667, 0.3604], ["Ga", 0.5, 0.5, 0.3604], ["Ga", 0.6667, 0.8333, 0.3604], ["Ga", 0.5, 0.0, 0.3604], ["Ga", 0.6667, 0.3333, 0.3604], ["Ga", 0.8333, 0.6667, 0.3604], ["Ga", 0.8333, 0.1667, 0.3604], ["N", 0.1667, 0.6667, 0.3473], ["N", 0.3333, 1.0, 0.3473], ["N", 0.1667, 0.1667, 0.3473], ["N", 0.3333, 0.5, 0.3473], ["N", 0.5, 0.8333, 0.3473], ["N", 0.5, 0.3333, 0.3473], ["N", 0.6667, 0.6667, 0.3473], ["N", 0.8333, 1.0, 0.3473], ["N", 0.6667, 0.1667, 0.3473], ["N", 0.8333, 0.5, 0.3473], ["N", 0.0, 0.8333, 0.3473], ["N", 1.0, 0.3333, 0.3473], ["H", 0.3333, 1.0, 0.3265], ["H", 0.1667, 0.1667, 0.3265], ["H", 0.3333, 0.5, 0.3265], ["H", 0.5, 0.8333, 0.3265], ["H", 0.6667, 0.6667, 0.3265], ["H", 0.6667, 0.1667, 0.3265], ["H", 0.8333, 0.5, 0.3265], ["H", 0.0, 0.8333, 0.3265], ["H", 1.0, 0.3333, 0.3265], ["Ga", 0.9994, 0.4986, 0.999], ["Ga", 0.1686, 0.8341, 0.9997], ["Ga", 0.0003, 0.9984, 0.0019], ["Ga", 0.1601, 0.3305, 0.9991], ["Ga", 0.3328, 0.6736, 0.9991], ["Ga", 0.3346, 0.1718, 0.9998], ["Ga", 0.4992, 0.5092, 0.9962], ["Ga", 0.6677, 0.8406, 0.0051], ["Ga", 0.5224, 0.0094, 0.0002], ["Ga", 0.6618, 0.3376, 0.0002], ["Ga", 0.8344, 0.6699, 0.9998], ["Ga", 0.8149, 0.1562, 0.9997], ["N", 0.1654, 0.6652, 0.0133], ["N", 0.3452, 0.0058, 0.0114], ["N", 0.1662, 0.1673, 0.0131], ["N", 0.3285, 0.5024, 0.0116], ["N", 0.4986, 0.8345, 0.014], ["N", 0.4974, 0.3418, 0.0126], ["N", 0.6671, 0.6714, 0.0127], ["N", 0.836, 0.0028, 0.0146], ["N", 0.6673, 0.1784, 0.0154], ["N", 0.8329, 0.5024, 0.0124], ["N", 0.0008, 0.8335, 0.0141], ["N", 0.9898, 0.3253, 0.0116], ["Ga", 0.1664, 0.6662, 0.0528], ["Ga", 0.3351, 0.0011, 0.0521], ["Ga", 0.1673, 0.1674, 0.053], ["Ga", 0.3332, 0.5003, 0.0518], ["Ga", 0.4981, 0.8329, 0.054], ["Ga", 0.4997, 0.3347, 0.0524], ["Ga", 0.6664, 0.6654, 0.053], ["Ga", 0.8349, 0.0015, 0.0542], ["Ga", 0.6669, 0.1685, 0.0541], ["Ga", 0.8336, 0.5, 0.0525], ["Ga", 0.0001, 0.8328, 0.0533], ["Ga", 0.9987, 0.3324, 0.0522], ["N", 0.0, 0.5, 0.066], ["N", 0.1667, 0.8333, 0.066], ["N", 0.0, 0.0, 0.066], ["N", 0.1667, 0.3333, 0.066], ["N", 0.3333, 0.6667, 0.066], ["N", 0.3333, 0.1667, 0.066], ["N", 0.5, 0.5, 0.066], ["N", 0.6667, 0.8333, 0.066], ["N", 0.5, 0.0, 0.066], ["N", 0.6667, 0.3333, 0.066], ["N", 0.8333, 0.6667, 0.066], ["N", 0.8333, 0.1667, 0.066], ["Ga", 0.0, 0.5, 0.106], ["Ga", 0.1667, 0.8333, 0.106], ["Ga", 0.0, 0.0, 0.106], ["Ga", 0.1667, 0.3333, 0.106], ["Ga", 0.3333, 0.6667, 0.106], ["Ga", 0.3333, 0.1667, 0.106], ["Ga", 0.5, 0.5, 0.106], ["Ga", 0.6667, 0.8333, 0.106], ["Ga", 0.5, 0.0, 0.106], ["Ga", 0.6667, 0.3333, 0.106], ["Ga", 0.8333, 0.6667, 0.106], ["Ga", 0.8333, 0.1667, 0.106], ["N", 0.1667, 0.6667, 0.119], ["N", 0.3333, 1.0, 0.119], ["N", 0.1667, 0.1667, 0.119], ["N", 0.3333, 0.5, 0.119], ["N", 0.5, 0.8333, 0.119], ["N", 0.5, 0.3333, 0.119], ["N", 0.6667, 0.6667, 0.119], ["N", 0.8333, 1.0, 0.119], ["N", 0.6667, 0.1667, 0.119], ["N", 0.8333, 0.5, 0.119], ["N", 0.0, 0.8333, 0.119], ["N", 1.0, 0.3333, 0.119], ["Ga", 0.1667, 0.6667, 0.1589], ["Ga", 0.3333, 1.0, 0.1589], ["Ga", 0.1667, 0.1667, 0.1589], ["Ga", 0.3333, 0.5, 0.1589], ["Ga", 0.5, 0.8333, 0.1589], ["Ga", 0.5, 0.3333, 0.1589], ["Ga", 0.6667, 0.6667, 0.1589], ["Ga", 0.8333, 1.0, 0.1589], ["Ga", 0.6667, 0.1667, 0.1589], ["Ga", 0.8333, 0.5, 0.1589], ["Ga", 0.0, 0.8333, 0.1589], ["Ga", 1.0, 0.3333, 0.1589], ["N", 0.0, 0.5, 0.172], ["N", 0.1667, 0.8333, 0.172], ["N", 0.0, 0.0, 0.172], ["N", 0.1667, 0.3333, 0.172], ["N", 0.3333, 0.6667, 0.172], ["N", 0.3333, 0.1667, 0.172], ["N", 0.5, 0.5, 0.172], ["N", 0.6667, 0.8333, 0.172], ["N", 0.5, 0.0, 0.172], ["N", 0.6667, 0.3333, 0.172], ["N", 0.8333, 0.6667, 0.172], ["N", 0.8333, 0.1667, 0.172], ["Ga", 0.0, 0.5, 0.2119], ["Ga", 0.1667, 0.8333, 0.2119], ["Ga", 0.0, 0.0, 0.2119], ["Ga", 0.1667, 0.3333, 0.2119], ["Ga", 0.3333, 0.6667, 0.2119], ["Ga", 0.3333, 0.1667, 0.2119], ["Ga", 0.5, 0.5, 0.2119], ["Ga", 0.6667, 0.8333, 0.2119], ["Ga", 0.5, 0.0, 0.2119], ["Ga", 0.6667, 0.3333, 0.2119], ["Ga", 0.8333, 0.6667, 0.2119], ["Ga", 0.8333, 0.1667, 0.2119], ["N", 0.1667, 0.6667, 0.225], ["N", 0.3333, 1.0, 0.225], ["N", 0.1667, 0.1667, 0.225], ["N", 0.3333, 0.5, 0.225], ["N", 0.5, 0.8333, 0.225], ["N", 0.5, 0.3333, 0.225], ["N", 0.6667, 0.6667, 0.225], ["N", 0.8333, 1.0, 0.225], ["N", 0.6667, 0.1667, 0.225], ["N", 0.8333, 0.5, 0.225], ["N", 0.0, 0.8333, 0.225], ["N", 1.0, 0.3333, 0.225], ["H", 0.3333, 1.0, 0.2458], ["H", 0.1667, 0.1667, 0.2458], ["H", 0.3333, 0.5, 0.2458], ["H", 0.5, 0.8333, 0.2458], ["H", 0.6667, 0.6667, 0.2458], ["H", 0.6667, 0.1667, 0.2458], ["H", 0.8333, 0.5, 0.2458], ["H", 0.0, 0.8333, 0.2458], ["H", 1.0, 0.3333, 0.2458], ["O", 0.6916, 0.847, 0.9258], ["Mg", 0.6791, 0.6573, 0.9377], ["Mg", 0.0402, 0.2366, 0.7347], ["N", 0.5339, 0.691, 0.7674], ["O", 0.0681, 0.6772, 0.9098], ["O", 0.989, 0.8755, 0.7065], ["Mg", 0.2526, 0.9673, 0.8324], ["Mg", 0.3244, 0.0031, 0.9494], ["O", 0.4844, 0.9774, 0.7566], ["O", 0.2129, 0.3985, 0.7574], ["Mg", 0.1743, 0.5328, 0.737], ["O", 0.711, 0.9541, 0.799], ["O", 0.1584, 0.0261, 0.911], ["Mg", 0.327, 0.4994, 0.6299], ["Mg", 0.3564, 0.015, 0.7784], ["Mg", 0.0734, 0.1215, 0.8877], ["Mg", 0.8547, 0.0204, 0.6365], ["Mg", 0.8638, 0.4276, 0.7444], ["Mg", 0.1467, 0.5808, 0.8887], ["Mg", 0.6573, 0.5952, 0.7467], ["Mg", 0.8594, 0.1306, 0.7814], ["O", 0.0047, 0.4972, 0.9613], ["O", 0.7898, 0.7189, 0.8216], ["O", 0.2355, 0.5256, 0.8151], ["Mg", 0.3654, 0.5234, 0.7854], ["Mg", 0.3408, 0.9985, 0.6302], ["O", 0.5008, 0.5036, 0.6126], ["Mg", 0.2101, 0.6743, 0.8318], ["Mg", 0.8268, 0.488, 0.9451], ["O", 0.9931, 0.5097, 0.6103], ["O", 0.7893, 0.1155, 0.66], ["Mg", 0.5267, 0.3615, 0.6351], ["Mg", 0.9908, 0.7332, 0.7343], ["O", 0.9175, 0.0436, 0.8608], ["Mg", 0.1652, 0.6539, 0.6287], ["O", 0.9671, 0.1399, 0.9193], ["Mg", 0.0111, 0.2833, 0.8522], ["Mg", 0.6751, 0.6645, 0.6306], ["O", 0.2995, 0.8434, 0.807], ["Mg", 0.6008, 0.5436, 0.8343], ["O", 0.6701, 0.8398, 0.6394], ["Mg", 0.5512, 0.5472, 0.6872], ["Mg", 0.0462, 0.4404, 0.796], ["O", 0.3013, 0.7364, 0.8681], ["Mg", 0.5343, 0.3273, 0.7895], ["Mg", 0.0288, 0.8487, 0.6244], ["O", 0.3752, 0.2025, 0.7608], ["N", 0.182, 0.0062, 0.5982], ["Mg", 0.5542, 0.2967, 0.7358], ["Mg", 0.8568, 0.3985, 0.8346], ["O", 0.1863, 0.1961, 0.7138], ["Mg", 0.6485, 0.9413, 0.6757], ["Mg", 0.9654, 0.9325, 0.8366], ["O", 0.7332, 0.5342, 0.9139], ["O", 0.8519, 0.7525, 0.7645], ["Mg", 0.2808, 0.205, 0.8007], ["Mg", 0.5258, 0.8744, 0.9415], ["N", 0.3576, 0.1719, 0.654], ["Mg", 0.1886, 0.1537, 0.6284], ["Mg", 0.7296, 0.4147, 0.6862], ["Mg", 0.3221, 0.425, 0.8931], ["O", 0.3694, 0.4625, 0.6686], ["Mg", 0.9107, 0.6627, 0.8433], ["O", 0.4772, 0.945, 0.6626], ["O", 0.1538, 0.3244, 0.9612], ["Mg", 0.0129, 0.5229, 0.6842], ["Mg", 0.718, 0.7854, 0.7896], ["N", 0.3431, 0.6754, 0.613], ["N", 0.6627, 0.326, 0.614], ["Mg", 0.5173, 0.8617, 0.7835], ["O", 0.3498, 0.7012, 0.9605], ["O", 0.4208, 0.3248, 0.9074], ["Mg", 0.6582, 0.1799, 0.9392], ["N", 0.8989, 0.2522, 0.8171], ["N", 0.1642, 0.8802, 0.7564], ["O", 0.8286, 0.3281, 0.9219], ["Mg", 0.3276, 0.2815, 0.6847], ["O", 0.2919, 0.9709, 0.7019], ["Mg", 0.4643, 0.1007, 0.6818], ["O", 0.017, 0.9986, 0.6453], ["Mg", 0.1304, 0.953, 0.674], ["N", 0.468, 0.0233, 0.9221], ["Mg", 0.997, 0.355, 0.6316], ["N", 0.1607, 0.8156, 0.6487], ["Mg", 0.589, 0.4696, 0.8867], ["O", 0.981, 0.9889, 0.964], ["O", 0.8499, 0.2381, 0.749], ["Mg", 0.4916, 0.349, 0.9459], ["Mg", 0.1406, 0.1494, 0.9449], ["N", 0.6966, 0.9618, 0.7147], ["O", 0.9821, 0.438, 0.868], ["O", 0.1199, 0.023, 0.81], ["N", 0.5009, 0.526, 0.9583], ["O", 0.8589, 0.1709, 0.6104], ["O", 0.4807, 0.3961, 0.7149], ["O", 0.1423, 0.5128, 0.6557], ["Mg", 0.8415, 0.911, 0.7257], ["O", 0.8493, 0.6925, 0.6104], ["Mg", 0.8309, 0.4411, 0.891], ["Mg", 0.3172, 0.5125, 0.9492], ["O", 0.6481, 0.3271, 0.9623], ["Mg", 0.8306, 0.0084, 0.947], ["Mg", 0.536, 0.7647, 0.7271], ["Mg", 0.4547, 0.9521, 0.8813], ["Mg", 0.3662, 0.1322, 0.9012], ["Mg", 0.8474, 0.2377, 0.6904], ["O", 0.0608, 0.8467, 0.8553], ["Mg", 0.1312, 0.8531, 0.8913], ["Mg", 0.3222, 0.3245, 0.7406], ["N", 0.4824, 0.5539, 0.8664], ["Mg", 0.0029, 0.8346, 0.949], ["N", 0.8897, 0.5605, 0.7106], ["N", 0.428, 0.4073, 0.8094], ["O", 0.2085, 0.4875, 0.9152], ["Mg", 0.8237, 0.4999, 0.6307], ["O", 0.1833, 0.2986, 0.8663], ["Mg", 0.244, 0.5091, 0.6866], ["Mg", 0.0131, 0.3426, 0.9328], ["N", 0.6927, 0.5431, 0.6609], ["N", 0.9911, 0.5935, 0.8146], ["Mg", 0.3182, 0.4371, 0.8391], ["Mg", 0.2932, 0.8098, 0.6786], ["Mg", 0.4872, 0.7368, 0.8649], ["O", 0.8343, 0.6702, 0.9618], ["O", 0.9666, 0.0556, 0.7565], ["Mg", 0.7522, 0.047, 0.835], ["N", 0.1665, 0.8359, 0.9627], ["Mg", 0.6942, 0.1721, 0.6289], ["N", 0.6161, 0.9447, 0.8657], ["N", 0.6795, 0.0375, 0.9693], ["O", 0.1701, 0.3175, 0.6133], ["N", 0.694, 0.4365, 0.7642], ["Mg", 0.661, 0.093, 0.7351], ["O", 0.5088, 0.0097, 0.6096], ["O", 0.0523, 0.5532, 0.7621], ["Mg", 0.5193, 0.2273, 0.8452], ["O", 0.4247, 0.1435, 0.811], ["Mg", 0.8329, 0.6916, 0.69], ["O", 0.3248, 0.1738, 0.9614], ["Mg", 0.8351, 0.5941, 0.7895], ["Mg", 0.7676, 0.9692, 0.8907], ["Mg", 0.4998, 0.8469, 0.6281], ["O", 0.3728, 0.0626, 0.8655], ["Mg", 0.0279, 0.9366, 0.775], ["O", 0.6301, 0.2244, 0.7068], ["Mg", 0.1305, 0.7265, 0.7842], ["Mg", 0.3174, 0.8622, 0.7322], ["N", 0.3127, 0.6915, 0.7112], ["O", 0.0517, 0.3845, 0.7071], ["Mg", 0.1794, 0.0238, 0.7268], ["N", 0.6967, 0.4255, 0.854], ["O", 0.6768, 0.6972, 0.7122], ["Mg", 0.1592, 0.6724, 0.9452], ["O", 0.8554, 0.3815, 0.662]]}, "structure_after_r2scan": {"lattice_angstrom": [[9.567, 5.524, 0.0], [-9.567, 5.524, 0.0], [0.0, 0.0, 49.025]], "sites_fractional": [["Ga", 0.9947, 0.5019, 0.5727], ["Ga", 0.1707, 0.8491, 0.5705], ["Ga", 0.0202, 0.9992, 0.5709], ["Ga", 0.1656, 0.3326, 0.5741], ["Ga", 0.3311, 0.6656, 0.5756], ["Ga", 0.3197, 0.1496, 0.571], ["Ga", 0.4913, 0.4917, 0.5743], ["Ga", 0.6684, 0.8317, 0.566], ["Ga", 0.5057, 0.0033, 0.5721], ["Ga", 0.66, 0.3262, 0.5762], ["Ga", 0.8305, 0.6619, 0.5723], ["Ga", 0.8389, 0.1691, 0.5734], ["N", 0.1655, 0.673, 0.5607], ["N", 0.3429, 1.0, 0.5567], ["N", 0.1668, 0.1728, 0.5575], ["N", 0.3305, 0.4991, 0.5601], ["N", 0.5017, 0.8329, 0.5594], ["N", 0.4908, 0.3248, 0.5607], ["N", 0.6615, 0.6602, 0.56], ["N", 0.8426, 0.9986, 0.5613], ["N", 0.6726, 0.1664, 0.5594], ["N", 0.8258, 0.4953, 0.5594], ["N", 0.9938, 0.8251, 0.5573], ["N", 0.0026, 0.337, 0.5601], ["Ga", 0.1665, 0.6674, 0.5204], ["Ga", 0.335, 0.0004, 0.518], ["Ga", 0.1676, 0.1691, 0.5185], ["Ga", 0.3327, 0.4996, 0.5204], ["Ga", 0.4977, 0.8331, 0.5192], ["Ga", 0.4993, 0.3321, 0.5206], ["Ga", 0.6657, 0.6635, 0.5191], ["Ga", 0.8363, 0.0021, 0.5193], ["Ga", 0.6674, 0.1677, 0.52], ["Ga", 0.832, 0.4985, 0.52], ["Ga", 0.9989, 0.8315, 0.5183], ["Ga", 0.0013, 0.3344, 0.5201], ["N", 0.0, 0.5, 0.5063], ["N", 0.1667, 0.8333, 0.5063], ["N", 0.0, 0.0, 0.5063], ["N", 0.1667, 0.3333, 0.5063], ["N", 0.3333, 0.6667, 0.5063], ["N", 0.3333, 0.1667, 0.5063], ["N", 0.5, 0.5, 0.5063], ["N", 0.6667, 0.8333, 0.5063], ["N", 0.5, 0.0, 0.5063], ["N", 0.6667, 0.3333, 0.5063], ["N", 0.8333, 0.6667, 0.5063], ["N", 0.8333, 0.1667, 0.5063], ["Ga", 0.0, 0.5, 0.4664], ["Ga", 0.1667, 0.8333, 0.4664], ["Ga", 0.0, 0.0, 0.4664], ["Ga", 0.1667, 0.3333, 0.4664], ["Ga", 0.3333, 0.6667, 0.4664], ["Ga", 0.3333, 0.1667, 0.4664], ["Ga", 0.5, 0.5, 0.4664], ["Ga", 0.6667, 0.8333, 0.4664], ["Ga", 0.5, 0.0, 0.4664], ["Ga", 0.6667, 0.3333, 0.4664], ["Ga", 0.8333, 0.6667, 0.4664], ["Ga", 0.8333, 0.1667, 0.4664], ["N", 0.1667, 0.6667, 0.4533], ["N", 0.3333, 1.0, 0.4533], ["N", 0.1667, 0.1667, 0.4533], ["N", 0.3333, 0.5, 0.4533], ["N", 0.5, 0.8333, 0.4533], ["N", 0.5, 0.3333, 0.4533], ["N", 0.6667, 0.6667, 0.4533], ["N", 0.8333, 1.0, 0.4533], ["N", 0.6667, 0.1667, 0.4533], ["N", 0.8333, 0.5, 0.4533], ["N", 0.0, 0.8333, 0.4533], ["N", 1.0, 0.3333, 0.4533], ["Ga", 0.1667, 0.6667, 0.4134], ["Ga", 0.3333, 1.0, 0.4134], ["Ga", 0.1667, 0.1667, 0.4134], ["Ga", 0.3333, 0.5, 0.4134], ["Ga", 0.5, 0.8333, 0.4134], ["Ga", 0.5, 0.3333, 0.4134], ["Ga", 0.6667, 0.6667, 0.4134], ["Ga", 0.8333, 1.0, 0.4134], ["Ga", 0.6667, 0.1667, 0.4134], ["Ga", 0.8333, 0.5, 0.4134], ["Ga", 0.0, 0.8333, 0.4134], ["Ga", 1.0, 0.3333, 0.4134], ["N", 0.0, 0.5, 0.4003], ["N", 0.1667, 0.8333, 0.4003], ["N", 0.0, 0.0, 0.4003], ["N", 0.1667, 0.3333, 0.4003], ["N", 0.3333, 0.6667, 0.4003], ["N", 0.3333, 0.1667, 0.4003], ["N", 0.5, 0.5, 0.4003], ["N", 0.6667, 0.8333, 0.4003], ["N", 0.5, 0.0, 0.4003], ["N", 0.6667, 0.3333, 0.4003], ["N", 0.8333, 0.6667, 0.4003], ["N", 0.8333, 0.1667, 0.4003], ["Ga", 0.0, 0.5, 0.3604], ["Ga", 0.1667, 0.8333, 0.3604], ["Ga", 0.0, 0.0, 0.3604], ["Ga", 0.1667, 0.3333, 0.3604], ["Ga", 0.3333, 0.6667, 0.3604], ["Ga", 0.3333, 0.1667, 0.3604], ["Ga", 0.5, 0.5, 0.3604], ["Ga", 0.6667, 0.8333, 0.3604], ["Ga", 0.5, 0.0, 0.3604], ["Ga", 0.6667, 0.3333, 0.3604], ["Ga", 0.8333, 0.6667, 0.3604], ["Ga", 0.8333, 0.1667, 0.3604], ["N", 0.1667, 0.6667, 0.3473], ["N", 0.3333, 1.0, 0.3473], ["N", 0.1667, 0.1667, 0.3473], ["N", 0.3333, 0.5, 0.3473], ["N", 0.5, 0.8333, 0.3473], ["N", 0.5, 0.3333, 0.3473], ["N", 0.6667, 0.6667, 0.3473], ["N", 0.8333, 1.0, 0.3473], ["N", 0.6667, 0.1667, 0.3473], ["N", 0.8333, 0.5, 0.3473], ["N", 0.0, 0.8333, 0.3473], ["N", 1.0, 0.3333, 0.3473], ["H", 0.3333, 1.0, 0.3265], ["H", 0.1667, 0.1667, 0.3265], ["H", 0.3333, 0.5, 0.3265], ["H", 0.5, 0.8333, 0.3265], ["H", 0.6667, 0.6667, 0.3265], ["H", 0.6667, 0.1667, 0.3265], ["H", 0.8333, 0.5, 0.3265], ["H", 0.0, 0.8333, 0.3265], ["H", 1.0, 0.3333, 0.3265], ["Ga", 0.9984, 0.4962, 0.9993], ["Ga", 0.1663, 0.8305, 0.9996], ["Ga", 0.0002, 0.9955, 0.0016], ["Ga", 0.1617, 0.3304, 0.0], ["Ga", 0.3329, 0.6715, 0.9994], ["Ga", 0.3351, 0.1718, 0.9998], ["Ga", 0.5, 0.508, 0.996], ["Ga", 0.6694, 0.8448, 0.0025], ["Ga", 0.5198, 0.0062, 0.0015], ["Ga", 0.6627, 0.3362, 0.0001], ["Ga", 0.836, 0.6704, 0.9982], ["Ga", 0.8169, 0.153, 0.0001], ["N", 0.1651, 0.6626, 0.0134], ["N", 0.3443, 0.0049, 0.0114], ["N", 0.1665, 0.1654, 0.0131], ["N", 0.3303, 0.5019, 0.012], ["N", 0.4988, 0.8327, 0.0141], ["N", 0.4986, 0.3404, 0.0126], ["N", 0.669, 0.6739, 0.0115], ["N", 0.8379, 0.0017, 0.0148], ["N", 0.6688, 0.1763, 0.0151], ["N", 0.8328, 0.5023, 0.012], ["N", 0.0003, 0.8312, 0.014], ["N", 0.9904, 0.3242, 0.012], ["Ga", 0.1664, 0.6659, 0.0527], ["Ga", 0.3349, 0.0009, 0.0522], ["Ga", 0.1669, 0.1668, 0.0529], ["Ga", 0.3336, 0.5005, 0.052], ["Ga", 0.4988, 0.8324, 0.0539], ["Ga", 0.4998, 0.3348, 0.0523], ["Ga", 0.667, 0.6666, 0.0521], ["Ga", 0.8346, 0.0007, 0.054], ["Ga", 0.6672, 0.1687, 0.054], ["Ga", 0.8336, 0.5006, 0.0522], ["Ga", 0.9995, 0.8322, 0.0531], ["Ga", 0.9985, 0.3321, 0.0523], ["N", 0.0, 0.5, 0.066], ["N", 0.1667, 0.8333, 0.066], ["N", 0.0, 0.0, 0.066], ["N", 0.1667, 0.3333, 0.066], ["N", 0.3333, 0.6667, 0.066], ["N", 0.3333, 0.1667, 0.066], ["N", 0.5, 0.5, 0.066], ["N", 0.6667, 0.8333, 0.066], ["N", 0.5, 0.0, 0.066], ["N", 0.6667, 0.3333, 0.066], ["N", 0.8333, 0.6667, 0.066], ["N", 0.8333, 0.1667, 0.066], ["Ga", 0.0, 0.5, 0.106], ["Ga", 0.1667, 0.8333, 0.106], ["Ga", 0.0, 0.0, 0.106], ["Ga", 0.1667, 0.3333, 0.106], ["Ga", 0.3333, 0.6667, 0.106], ["Ga", 0.3333, 0.1667, 0.106], ["Ga", 0.5, 0.5, 0.106], ["Ga", 0.6667, 0.8333, 0.106], ["Ga", 0.5, 0.0, 0.106], ["Ga", 0.6667, 0.3333, 0.106], ["Ga", 0.8333, 0.6667, 0.106], ["Ga", 0.8333, 0.1667, 0.106], ["N", 0.1667, 0.6667, 0.119], ["N", 0.3333, 1.0, 0.119], ["N", 0.1667, 0.1667, 0.119], ["N", 0.3333, 0.5, 0.119], ["N", 0.5, 0.8333, 0.119], ["N", 0.5, 0.3333, 0.119], ["N", 0.6667, 0.6667, 0.119], ["N", 0.8333, 1.0, 0.119], ["N", 0.6667, 0.1667, 0.119], ["N", 0.8333, 0.5, 0.119], ["N", 0.0, 0.8333, 0.119], ["N", 1.0, 0.3333, 0.119], ["Ga", 0.1667, 0.6667, 0.1589], ["Ga", 0.3333, 1.0, 0.1589], ["Ga", 0.1667, 0.1667, 0.1589], ["Ga", 0.3333, 0.5, 0.1589], ["Ga", 0.5, 0.8333, 0.1589], ["Ga", 0.5, 0.3333, 0.1589], ["Ga", 0.6667, 0.6667, 0.1589], ["Ga", 0.8333, 1.0, 0.1589], ["Ga", 0.6667, 0.1667, 0.1589], ["Ga", 0.8333, 0.5, 0.1589], ["Ga", 0.0, 0.8333, 0.1589], ["Ga", 1.0, 0.3333, 0.1589], ["N", 0.0, 0.5, 0.172], ["N", 0.1667, 0.8333, 0.172], ["N", 0.0, 0.0, 0.172], ["N", 0.1667, 0.3333, 0.172], ["N", 0.3333, 0.6667, 0.172], ["N", 0.3333, 0.1667, 0.172], ["N", 0.5, 0.5, 0.172], ["N", 0.6667, 0.8333, 0.172], ["N", 0.5, 0.0, 0.172], ["N", 0.6667, 0.3333, 0.172], ["N", 0.8333, 0.6667, 0.172], ["N", 0.8333, 0.1667, 0.172], ["Ga", 0.0, 0.5, 0.2119], ["Ga", 0.1667, 0.8333, 0.2119], ["Ga", 0.0, 0.0, 0.2119], ["Ga", 0.1667, 0.3333, 0.2119], ["Ga", 0.3333, 0.6667, 0.2119], ["Ga", 0.3333, 0.1667, 0.2119], ["Ga", 0.5, 0.5, 0.2119], ["Ga", 0.6667, 0.8333, 0.2119], ["Ga", 0.5, 0.0, 0.2119], ["Ga", 0.6667, 0.3333, 0.2119], ["Ga", 0.8333, 0.6667, 0.2119], ["Ga", 0.8333, 0.1667, 0.2119], ["N", 0.1667, 0.6667, 0.225], ["N", 0.3333, 1.0, 0.225], ["N", 0.1667, 0.1667, 0.225], ["N", 0.3333, 0.5, 0.225], ["N", 0.5, 0.8333, 0.225], ["N", 0.5, 0.3333, 0.225], ["N", 0.6667, 0.6667, 0.225], ["N", 0.8333, 1.0, 0.225], ["N", 0.6667, 0.1667, 0.225], ["N", 0.8333, 0.5, 0.225], ["N", 0.0, 0.8333, 0.225], ["N", 1.0, 0.3333, 0.225], ["H", 0.3333, 1.0, 0.2458], ["H", 0.1667, 0.1667, 0.2458], ["H", 0.3333, 0.5, 0.2458], ["H", 0.5, 0.8333, 0.2458], ["H", 0.6667, 0.6667, 0.2458], ["H", 0.6667, 0.1667, 0.2458], ["H", 0.8333, 0.5, 0.2458], ["H", 0.0, 0.8333, 0.2458], ["H", 1.0, 0.3333, 0.2458], ["O", 0.6875, 0.834, 0.9249], ["Mg", 0.6763, 0.6457, 0.9379], ["Mg", 0.0151, 0.2104, 0.7345], ["N", 0.502, 0.6618, 0.7675], ["O", 0.0443, 0.6617, 0.9126], ["O", 0.9639, 0.852, 0.7065], ["Mg", 0.2258, 0.9372, 0.8324], ["Mg", 0.3333, 0.9989, 0.9526], ["O", 0.4563, 0.9507, 0.7568], ["O", 0.1863, 0.3693, 0.7575], ["Mg", 0.1503, 0.5059, 0.7372], ["O", 0.6806, 0.9276, 0.798], ["O", 0.1299, 0.9892, 0.9109], ["Mg", 0.3163, 0.489, 0.6296], ["Mg", 0.3256, 0.9851, 0.7786], ["Mg", 0.0458, 0.0931, 0.8893], ["Mg", 0.8389, 0.0093, 0.6368], ["Mg", 0.8378, 0.4034, 0.7449], ["Mg", 0.1075, 0.5539, 0.8904], ["Mg", 0.627, 0.5685, 0.7469], ["Mg", 0.8327, 0.1029, 0.781], ["O", 0.0021, 0.4889, 0.9618], ["O", 0.7565, 0.6879, 0.8216], ["O", 0.2045, 0.4984, 0.8161], ["Mg", 0.3351, 0.4942, 0.7861], ["Mg", 0.327, 0.9849, 0.6308], ["O", 0.4903, 0.4949, 0.6122], ["Mg", 0.1656, 0.6412, 0.8322], ["Mg", 0.8314, 0.4862, 0.9435], ["O", 0.9809, 0.5013, 0.6101], ["O", 0.7637, 0.0958, 0.6602], ["Mg", 0.5143, 0.3501, 0.6349], ["Mg", 0.963, 0.7095, 0.7344], ["O", 0.886, 0.0054, 0.863], ["Mg", 0.1514, 0.6436, 0.6288], ["O", 0.9815, 0.1466, 0.922], ["Mg", 0.9777, 0.2568, 0.8537], ["Mg", 0.6628, 0.6526, 0.6306], ["O", 0.269, 0.811, 0.8068], ["Mg", 0.5673, 0.5172, 0.8343], ["O", 0.6554, 0.8263, 0.6384], ["Mg", 0.5305, 0.5252, 0.6871], ["Mg", 0.0166, 0.4115, 0.7963], ["O", 0.2537, 0.7137, 0.8687], ["Mg", 0.5023, 0.2968, 0.7893], ["Mg", 0.0166, 0.8399, 0.6242], ["O", 0.3451, 0.1737, 0.7602], ["N", 0.1743, 0.9998, 0.5981], ["Mg", 0.5287, 0.2718, 0.7354], ["Mg", 0.8231, 0.3689, 0.8339], ["O", 0.1622, 0.1709, 0.713], ["Mg", 0.6253, 0.9217, 0.6759], ["Mg", 0.9378, 0.9027, 0.8374], ["O", 0.7006, 0.5006, 0.9143], ["O", 0.821, 0.7259, 0.7646], ["Mg", 0.2461, 0.1741, 0.8], ["Mg", 0.5231, 0.865, 0.9421], ["N", 0.3473, 0.1601, 0.6538], ["Mg", 0.1784, 0.1431, 0.6285], ["Mg", 0.7103, 0.3938, 0.6856], ["Mg", 0.2893, 0.4002, 0.8935], ["O", 0.35, 0.4443, 0.6682], ["Mg", 0.8773, 0.6308, 0.8434], ["O", 0.4541, 0.9249, 0.6623], ["O", 0.1563, 0.3244, 0.9624], ["Mg", 0.9928, 0.5023, 0.6848], ["Mg", 0.686, 0.7576, 0.7896], ["N", 0.3286, 0.6642, 0.6129], ["N", 0.6507, 0.317, 0.6135], ["Mg", 0.4821, 0.8313, 0.7842], ["O", 0.3499, 0.6957, 0.9607], ["O", 0.3897, 0.3018, 0.908], ["Mg", 0.6575, 0.1711, 0.9403], ["N", 0.8701, 0.2219, 0.8177], ["N", 0.1351, 0.8528, 0.7567], ["O", 0.8244, 0.3173, 0.9221], ["Mg", 0.3066, 0.2616, 0.6845], ["O", 0.27, 0.951, 0.7024], ["Mg", 0.4426, 0.081, 0.6821], ["O", 0.0034, 0.9892, 0.645], ["Mg", 0.106, 0.933, 0.6749], ["N", 0.4656, 0.0165, 0.9226], ["Mg", 0.983, 0.3477, 0.6319], ["N", 0.1427, 0.8024, 0.6487], ["Mg", 0.557, 0.4471, 0.8868], ["O", 0.9809, 0.9816, 0.9638], ["O", 0.8239, 0.2126, 0.7488], ["Mg", 0.4936, 0.3443, 0.9446], ["Mg", 0.1397, 0.1496, 0.9462], ["N", 0.6696, 0.9357, 0.7148], ["O", 0.9489, 0.4144, 0.8677], ["O", 0.0871, 0.9936, 0.8102], ["N", 0.4986, 0.5187, 0.9581], ["O", 0.8496, 0.1648, 0.6108], ["O", 0.4556, 0.3721, 0.7146], ["O", 0.1263, 0.5026, 0.6559], ["Mg", 0.8137, 0.8843, 0.7258], ["O", 0.8379, 0.6846, 0.6102], ["Mg", 0.7881, 0.4, 0.8903], ["Mg", 0.316, 0.5076, 0.9492], ["O", 0.6478, 0.3195, 0.9624], ["Mg", 0.8329, 0.0005, 0.9451], ["Mg", 0.5087, 0.7401, 0.7273], ["Mg", 0.4447, 0.946, 0.8823], ["Mg", 0.3376, 0.1083, 0.9029], ["Mg", 0.8245, 0.2165, 0.6909], ["O", 0.0331, 0.8132, 0.8546], ["Mg", 0.1222, 0.8251, 0.8889], ["Mg", 0.296, 0.2988, 0.7401], ["N", 0.4486, 0.5307, 0.8665], ["Mg", 0.0137, 0.8347, 0.9446], ["N", 0.8667, 0.5364, 0.7108], ["N", 0.3952, 0.3742, 0.8102], ["O", 0.1956, 0.4819, 0.9159], ["Mg", 0.8104, 0.4899, 0.6306], ["O", 0.1504, 0.2703, 0.8669], ["Mg", 0.2244, 0.4899, 0.6865], ["Mg", 0.01, 0.336, 0.9352], ["N", 0.6748, 0.5253, 0.6606], ["N", 0.9565, 0.5623, 0.8141], ["Mg", 0.2841, 0.406, 0.8394], ["Mg", 0.2718, 0.7908, 0.6787], ["Mg", 0.4327, 0.7042, 0.8634], ["O", 0.8395, 0.6688, 0.96], ["O", 0.9419, 0.0302, 0.7564], ["Mg", 0.7186, 0.019, 0.8339], ["N", 0.1687, 0.8306, 0.9627], ["Mg", 0.6828, 0.165, 0.6293], ["N", 0.5778, 0.9069, 0.8631], ["N", 0.6815, 0.0235, 0.9698], ["O", 0.1635, 0.3078, 0.6126], ["N", 0.6639, 0.4098, 0.7643], ["Mg", 0.6342, 0.0663, 0.7354], ["O", 0.4983, 0.0015, 0.6097], ["O", 0.0279, 0.5232, 0.7623], ["Mg", 0.4772, 0.2064, 0.845], ["O", 0.389, 0.1117, 0.8111], ["Mg", 0.8105, 0.6685, 0.6903], ["O", 0.3245, 0.1684, 0.9612], ["Mg", 0.8019, 0.5671, 0.7899], ["Mg", 0.7199, 0.9062, 0.887], ["Mg", 0.4865, 0.8365, 0.6277], ["O", 0.3428, 0.0372, 0.8666], ["Mg", 0.9968, 0.9073, 0.7752], ["O", 0.6096, 0.2032, 0.7065], ["Mg", 0.1005, 0.6961, 0.7838], ["Mg", 0.2898, 0.8368, 0.7325], ["N", 0.2875, 0.6685, 0.7114], ["O", 0.0304, 0.36, 0.7065], ["Mg", 0.1567, 0.0018, 0.7278], ["N", 0.6617, 0.3961, 0.8542], ["O", 0.6535, 0.672, 0.7126], ["Mg", 0.1567, 0.664, 0.9457], ["O", 0.838, 0.3635, 0.6612]]}, "definitions": "The barrier for holes is the channel's valence edge less the insulator's, and that for electrons is the insulator's conduction edge less the channel's. By our own rule, the glass's valence edge passes over one filled level for every 20 anions, which in oxides usually puts it 0.2 to 0.7 eV under the highest, and with nitrogen can put it further. Its conduction edge passes over up to as many empty levels that are spread over fewer than ten atoms.", "run_times": ["r²SCAN and HSE06 on the channel's crystal (4 atoms): 11 s on 16 vCPUs (Intel Xeon).", "melt, quench and vibrations of the glass with PET-MAD, 6 runs (140 atoms): 3,152 to 3,461 s each on 4 vCPUs (AMD EPYC).", "r²SCAN relaxation of the glass in the DFT code, 6 runs (140 atoms): 93 to 361 s each on 16 vCPUs (AMD EPYC).", "levels of the glass in the DFT code, once with HSE06 and twice with dielectric-dependent PBE0, 6 runs (140 atoms): 344 to 725 s each on 16 vCPUs (AMD EPYC, Intel Xeon).", "melt and quench of the insulator on the channel with PET-MAD, 10 runs (322 atoms): 1,513 to 9,881 s each on 16 vCPUs (AMD EPYC).", "r²SCAN relaxation of the stack in the DFT code, 10 runs (412 atoms): 320 to 718 s each on 16 vCPUs (AMD EPYC, Intel Xeon)."]}